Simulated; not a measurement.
{"material": "amorphous Zr₇₁Mo₁₉Si₁₀", "family": "amorphous metals", "design": {"base": "Zr", "second": "Mo", "second_percent": 19, "third": "Si", "third_percent": 10, "fourth": null, "fourth_percent": 0}, "nominal_atomic_percent": {"Mo": 19.0, "Si": 10.0, "Zr": 71.0}, "method": "One cell of this glass, which learned potentials quenched from the melt and DFT then relaxed. One cell's values scatter about the glass's. So fast a quench leaves more disorder than a real glass has, and the composition may really crystallise or unmix. VASP then calculated the cells in r²SCAN at one k-point, without spin. A cell counts as relaxed if no force is over 0.15 eV/Å. For the moduli, our DFT code relaxed the atoms of this cell further, to a tolerance of 0.01 eV/Å, in r²SCAN at one k-point, at VASP's volume and with spin treated as in VASP. No atom moved by more than 0.04 Å. Our DFT code then relaxed the atoms again under each of six strains, at ±1%. A cell gives no moduli if an atom then moves by over 0.15 Å. One k-point is coarse for a metal, so a finer mesh could move the moduli either way. The moduli are Voigt's averages, an upper bound. Neighbours are counted within the mean of their solid-angle shells, and their means are over the atoms. The mean bond length averages each kind of bond's median. The formation energy is from the elements' crystals and molecules, whose runs had their own cutoff and k-meshes, with no correction.", "check_against_measurements": {"summary": "Against measurements on amorphous metals, this method's mean error, and its root-mean-square error in a change, were: density 3% high and 9% (31 cases); Young's modulus 9% low and 17% (58 cases, and 2 with no value). Over amorphous materials of all sorts, they were 1% high and 2% for 50 bond lengths, and 1% high and 13% for 53 coordination numbers. No formation energy or thermal conductivity was compared. Magnetisations were compared almost only for alloys rich in Fe, Co and Ni. The spins start parallel, so a dilute alloy can keep a moment here and really be no ferromagnet, as Co₄₅Y₅₅ did, with 0.12 T. Moduli for which DFT relaxed the atoms under strain, as here, weren't compared with measurements. In those that were, a learned potential proposed how the atoms shift, which relaxes them less fully, and so gives stiffer values. So this record's method is probably further below measured moduli, on average, than that comparison shows.", "properties": {"density": {"bar": "missed, with an error in a change of 9%, against a bar of 5.5% and 80% for predicting no change", "least_change_taken_as_resolved": "10%"}, "Young's modulus": {"bar": "unchecked", "least_change_taken_as_resolved": "22%"}}}, "atoms_in_the_cell": {"Mo": 19, "Si": 10, "Zr": 71}, "density_g_per_cm3": 6.864, "youngs_modulus_gpa": 75.468, "mean_coordination": 12.2, "mean_bond_length_angstrom": 3.097, "formation_energy_ev_per_atom": -0.071, "bulk_modulus_gpa": 111.055, "shear_modulus_gpa": 27.211, "failures": [], "structure_from_the_learned_potential": {"cubic_cell_side_angstrom": 12.77, "positions_angstrom": {"Mo": [[9.889, 6.214, 10.125], [5.934, 6.959, 3.734], [5.139, 3.266, 0.813], [0.376, 0.127, 11.984], [8.221, 11.493, 11.632], [7.505, 3.57, 12.538], [12.677, 4.251, 3.486], [6.736, 9.635, 3.292], [8.345, 7.371, 2.658], [11.868, 0.318, 6.354], [3.915, 8.506, 12.398], [3.684, 3.985, 10.164], [12.592, 12.693, 1.768], [0.788, 6.166, 5.735], [5.351, 9.007, 5.344], [9.382, 10.168, 4.14], [3.871, 10.715, 7.365], [10.033, 3.061, 4.739], [3.781, 1.641, 4.83]], "Si": [[2.732, 3.974, 12.606], [4.119, 8.14, 7.324], [6.786, 5.191, 1.828], [0.588, 10.972, 10.402], [7.587, 7.195, 9.542], [10.663, 11.122, 2.247], [12.216, 5.573, 10.919], [10.923, 2.416, 2.427], [11.435, 1.691, 11.193], [7.228, 2.095, 8.163]], "Zr": [[5.215, 3.966, 3.911], [0.441, 5.265, 0.766], [10.851, 5.748, 5.102], [2.949, 9.351, 9.871], [0.316, 1.661, 4.052], [5.969, 7.856, 1.1], [7.336, 4.48, 9.84], [10.09, 10.674, 7.078], [2.858, 5.399, 7.861], [5.238, 3.655, 7.195], [6.32, 6.477, 6.818], [2.567, 2.421, 8.023], [6.486, 9.325, 8.13], [1.462, 7.908, 7.825], [7.42, 11.355, 5.753], [8.816, 4.211, 7.184], [2.285, 3.837, 5.27], [7.213, 1.814, 5.277], [5.398, 2.009, 10.2], [8.157, 6.468, 12.359], [3.558, 5.93, 1.813], [0.933, 3.243, 10.583], [3.677, 9.008, 2.659], [10.073, 0.451, 0.473], [7.939, 4.994, 4.446], [5.376, 10.961, 0.999], [8.629, 9.68, 0.929], [10.337, 3.93, 12.283], [5.068, 11.673, 10.569], [7.656, 12.053, 8.95], [3.608, 6.607, 4.994], [8.384, 8.173, 5.404], [2.699, 12.572, 9.525], [5.163, 5.449, 12.048], [11.624, 10.363, 12.525], [2.43, 12.479, 2.644], [0.89, 7.0, 3.287], [3.207, 1.258, 12.429], [8.095, 2.621, 2.326], [4.937, 6.849, 9.563], [12.697, 0.826, 8.89], [10.968, 7.301, 12.68], [12.198, 8.423, 9.952], [12.27, 3.181, 6.55], [1.34, 8.158, 0.136], [10.663, 11.926, 10.064], [2.156, 6.186, 10.862], [9.302, 9.155, 10.505], [2.674, 2.993, 2.429], [2.262, 9.461, 5.326], [10.03, 0.353, 4.173], [12.344, 11.246, 4.617], [5.206, 1.134, 2.57], [8.713, 1.665, 10.528], [6.722, 0.77, 12.71], [9.773, 7.352, 7.845], [10.018, 5.109, 2.14], [12.447, 5.662, 8.199], [0.241, 2.424, 0.734], [6.355, 9.157, 11.233], [4.654, 11.588, 4.561], [7.785, 12.138, 2.599], [0.512, 10.708, 7.705], [10.876, 8.297, 2.802], [10.805, 3.569, 9.318], [0.623, 10.014, 2.3], [2.411, 10.98, 12.549], [5.093, 0.436, 7.334], [9.617, 1.14, 7.343], [11.899, 8.495, 5.822], [2.094, 12.748, 6.191]]}}, "structure_relaxed_by_dft": {"cubic_cell_side_angstrom": 12.757, "positions_angstrom": {"Mo": [[9.85, 6.301, 10.115], [5.954, 6.93, 3.738], [5.081, 3.195, 0.859], [0.497, 0.062, 12.108], [8.2, 11.597, 11.693], [7.475, 3.505, 12.491], [12.599, 4.356, 3.667], [6.768, 9.558, 3.277], [8.373, 7.385, 2.667], [11.915, 0.358, 6.383], [3.767, 8.245, 12.419], [3.679, 3.802, 10.1], [12.568, 0.056, 1.841], [0.753, 6.141, 5.628], [5.261, 9.025, 5.357], [9.422, 10.108, 4.134], [3.756, 10.701, 7.333], [10.031, 3.119, 4.726], [3.77, 1.758, 4.948]], "Si": [[2.677, 4.0, 12.572], [4.064, 8.064, 7.308], [6.735, 5.157, 1.8], [0.643, 10.831, 10.478], [7.469, 7.182, 9.583], [10.679, 11.164, 2.275], [12.171, 5.676, 10.927], [10.922, 2.476, 2.435], [11.484, 1.67, 11.285], [7.271, 2.031, 8.135]], "Zr": [[5.247, 3.989, 3.965], [0.44, 5.307, 0.797], [10.743, 5.877, 5.086], [3.057, 9.313, 9.828], [0.352, 1.718, 4.082], [6.011, 7.813, 1.04], [7.394, 4.423, 9.816], [10.135, 10.737, 7.103], [2.77, 5.224, 7.895], [5.216, 3.57, 7.248], [6.289, 6.432, 6.772], [2.591, 2.166, 7.983], [6.386, 9.33, 8.092], [1.416, 7.79, 7.878], [7.427, 11.337, 5.672], [8.988, 4.133, 7.181], [2.274, 3.784, 5.406], [7.294, 1.844, 5.307], [5.448, 1.94, 10.14], [8.093, 6.378, 12.32], [3.646, 5.923, 1.725], [0.904, 3.302, 10.474], [3.695, 8.903, 2.667], [9.995, 0.51, 0.531], [7.921, 4.975, 4.433], [5.407, 10.926, 1.081], [8.608, 9.663, 0.988], [10.3, 3.929, 12.314], [5.274, 11.675, 10.327], [7.797, 11.958, 8.766], [3.589, 6.557, 4.954], [8.29, 8.229, 5.505], [2.731, 12.392, 9.469], [5.154, 5.378, 11.961], [11.583, 10.394, 12.533], [2.539, 0.006, 2.33], [1.016, 7.123, 3.226], [3.178, 1.333, 12.181], [8.063, 2.625, 2.352], [4.863, 6.684, 9.476], [12.726, 0.72, 9.049], [10.851, 7.321, 12.701], [11.997, 8.497, 9.88], [12.219, 3.199, 6.635], [1.174, 8.33, 12.694], [10.676, 11.859, 10.13], [2.139, 6.19, 10.853], [9.12, 9.205, 10.631], [2.651, 3.21, 2.489], [2.204, 9.381, 5.283], [10.045, 0.385, 4.209], [12.291, 11.231, 4.66], [5.293, 1.183, 2.786], [8.724, 1.585, 10.534], [6.652, 0.763, 0.023], [9.657, 7.421, 7.866], [9.95, 5.17, 2.157], [12.296, 5.725, 8.135], [0.264, 2.492, 0.736], [6.155, 9.113, 11.204], [4.566, 11.451, 4.329], [7.753, 12.191, 2.608], [0.573, 10.7, 7.706], [11.006, 8.355, 2.765], [10.817, 3.586, 9.417], [0.845, 10.184, 2.243], [2.686, 10.997, 12.404], [5.164, 0.36, 7.19], [9.718, 1.138, 7.395], [11.85, 8.515, 5.894], [2.094, 12.615, 5.991]]}}, "run_times": ["tight r²SCAN relaxation in our DFT code, 6 runs (100 atoms): 43 to 166 s each on 16 vCPUs (AMD EPYC, Intel Xeon).", "r²SCAN relaxations in our DFT code at a strain of each sign, 27 runs (100 atoms): 74 to 216 s each on 16 vCPUs (AMD EPYC, Intel Xeon)."]}